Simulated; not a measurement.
{"formula": "CsAlSiO4", "space_group": "Pna2_1", "property": "spontaneous polarisation and its reversal", "method": {"name": "r²SCAN, by the Berry phase along a path from a relaxed non-polar structure, at 0 K", "program": "The DFT code, with our own scripts for that structure, the path, the branch and the barrier", "known_error": "In our tests on 22 ferroelectric phases, the polarisation at 0 K was typically 28% from the one measured at finite temperature and usually too high, by half or more in all five with barriers under 5 meV per atom. At worst it was 6.6 times the measured one in SrBi₂Ta₂O₉ and 3.5 times in Sn₂P₂S₆, or 1.9 and 2.3 times other published values, which we took up only after seeing those misses. No measurement tests the barrier or the field."}, "notes": ["The polarisation is the change from the reference, a non-polar structure halfway to the reversed crystal, on the one branch that the Berry phase follows over 6 points of a path from there to the crystal, which are interpolated and not relaxed. It is the charge that this route carries, and one that moves other atoms, or turns whole molecules, can give another size or the opposite sign.", "The reference was relaxed with its symmetry held, and is given with its own axes, origin and order of sites.", "The shifts of the crystal's sites run from the reference to the crystal, and are measured from the mean of the O atoms.", "Of six far references that were found, DFT was given only the two that a learned potential, PET-OMat, chose after relaxing each itself. No value here is the potential's.", "References were sought only in the crystal's primitive cell. An antipolar order that needs a larger cell wasn't tried, and could lie far lower, even below the crystal.", "The remaining notes are on the crystal's structure and ground state.", "The gap in r²SCAN is typically 20 to 30% too narrow, by our tests."], "caution": "Some of these results are doubtful; see the notes after them.", "structure": {"cell": {"a": 8.936, "b": 9.446, "c": 5.436}, "sites": [["Cs", "4a", -0.0007, 0.2017, 0], ["Al", "4a", 0.1834, 0.4158, 0.4912], ["Si", "4a", 0.1899, 0.5846, 0.991], ["O", "4a", 0.0098, 0.5883, 0.9908], ["O", "4a", 0.2476, 0.2438, 0.4552], ["O", "4a", 0.2517, 0.487, 0.766], ["O", "4a", 0.2519, 0.5192, 0.2484]], "relaxed_in": "r²SCAN", "starting_structure": "a calculated one from the Materials Project"}, "values": {"spontaneous_polarisation_μC_per_cm2": 1.2, "switching_barrier_upper_bound_meV_per_atom": 0.3, "polar_well_depth_upper_bound_meV_per_atom": 0.3, "ideal_switching_field_upper_bound_MV_per_cm": null, "its_components_along_the_axes_μC_per_cm2": {"c": 1.2}, "quanta_between_branches_μC_per_cm2": {"c": 19.0}, "shifts_along_the_polarisation_Å": {"Cs": 0.05, "Al": 0.01, "Si": 0.0, "O1": 0.0, "O2": -0.19, "O3": 0.09, "O4": 0.09}, "reference_band_gap_eV": 5.3, "reference_energy_above_the_crystal_meV_per_atom": 0.3, "reference_structure": {"space_group": "Pnma", "cell": {"a": 8.854, "b": 5.454, "c": 9.509}, "sites": [["Cs", "4c", 0.0003, 0.25, 0.202], ["Al", "4c", 0.1846, 0.25, 0.5839], ["Si", "4c", 0.308, 0.25, 0.9166], ["O", "4c", 0.2464, 0.25, 0.7568], ["O", "4c", 0.4897, 0.25, 0.9151], ["O", "8d", 0.2442, 0.0085, 0.9976]]}}, "ground_state": {"method": "r²SCAN", "program": "dft", "energy_above_hull_meV_per_atom": 0, "magnetic_order": "none"}, "notes_on_the_results": {"notes": ["The energy hardly changes along the path, so the calculation can't tell whether the crystal is polar at all.", "No switching field is given, since the path doesn't rise clearly above the crystal.", "The path has a gap at every point that was calculated.", "The search went on to far references, which take a large shear, or a shift of over 1.2 Å for some atom or 0.56 Å as a root mean square. Their paths' values are printed only for comparison, since a real crystal may well not switch by so long a route.", "A far one, in space group P2/c, lies 551 meV per atom above the crystal. Its unrelaxed path's barrier is 551 meV per atom, and it carries 39.2 μC/cm².", "A far one, in space group P-1, lies 315 meV per atom above the crystal. Its unrelaxed path's barrier is 706 meV per atom, and it carries 17.7 μC/cm²."]}, "run_times": {"this_property": ["r²SCAN relaxation, 5 runs (28 atoms): from 8 s (24 k-points, 2 steps) to 22 s (24 k-points, 12 steps) on 16 vCPUs (AMD EPYC), summing to 67 s.", "r²SCAN single point, 3 runs (28 atoms): from 8 s (90 k-points) to 18 s (96 k-points) on 16 vCPUs (AMD EPYC), summing to 38 s.", "r²SCAN single point with band energies, 5 runs (28 atoms): from 7 s (30 k-points, bands at 7 k-points) to 17 s (30 k-points, bands at 68 k-points) on 16 vCPUs, summing to 58 s.", "r²SCAN single point with band energies (28 atoms, 24 k-points, bands at 4 k-points): 11 s on 4 vCPUs (Intel Xeon).", "r²SCAN single point with Berry-phase polarisation, 7 runs (28 atoms): from 18 s to 24 s (both of those: 45 k-points) on 4 vCPUs (Intel Xeon), summing to 2.7 min.", "r²SCAN single point with Berry-phase polarisation, 20 runs (28 atoms): from 8 s to 27 s (both of those: 60 k-points) on 16 vCPUs, summing to 4.5 min.", "The learned potential PET-OMat, screening of polarisation-switching paths (28 atoms, 6 paths): 34 s on 4 vCPUs (Intel Xeon).", "Together these used 2.2 vCPU-hours."]}}